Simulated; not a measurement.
{"formula": "Sr2SnSbSe5", "space_group": "Cmc2_1", "property": "orbital make-up of the electronic states", "method": {"name": "r²SCAN+rVV10, with Löwdin's projections of the states", "program": "our DFT code", "known_error": "In our tests on 61 crystals, our DFT code and VASP agreed within 0.05 eV on a centre and 1 point on a share nine times in ten, but another choice of orbitals often changes a share by 10 to 60% of itself, and typically moves a centre by 0.1 eV, or by 0.3 for an early metal's d and 0.7 for a metal's p."}, "notes": ["Our DFT code projects the states on free atoms' orbitals, made orthogonal by Löwdin's method, and our own script averages over energy, so counts and shares are approximate.", "A shell's centre is the mean energy of the middle 80% of its filled states, over all its element's atoms, and its marks are the means around their 10% and 90% points. Its count includes its share of the bonds, so a formally empty shell has one too.", "Energies are from the Fermi level, and states are counted down to −17 eV. A shell may have gaps between its marks, so its centre is a mean and needn't be a level. Weight in a distant band can pull a mark far out, and the centre too.", "Densities of states are of both spins, and are converged to about 5%, except beside narrow peaks and in dips. Those at the Fermi level are averaged over about 0.1 eV, so beside a steep edge they take in its tail.", "The rest of the states lies in shells that aren't named, such as most elements' outer s, or in no orbital, as between the atoms. Most metals' empty p shells aren't projected on, so their neighbours' counts and shares take in part of that weight.", "The empty d shell of Sr is projected on for the shares, and not for the counts.", "The d shell of Sr is wide enough to take in part of the neighbours' states, so its weight at the Fermi level can be too high.", "These states are calculated without spin–orbit coupling, which would split Sb 5p, Se 4p and Sn 5p."], "values": {"filled_shells": {"Sn 5s": {"electrons_per_atom": 1.5, "centre_eV": -8.06, "lower_mark_eV": -14.3, "upper_mark_eV": -1.4}, "Sn 5p": {"electrons_per_atom": 2.1, "centre_eV": null, "lower_mark_eV": null, "upper_mark_eV": -2.2}, "Sb 5s": {"electrons_per_atom": 1.9, "centre_eV": -9.31, "lower_mark_eV": -13.5, "upper_mark_eV": -2.2}, "Sb 5p": {"electrons_per_atom": 2.5, "centre_eV": null, "lower_mark_eV": null, "upper_mark_eV": -2.3}, "Se 4p": {"electrons_per_atom": 4.8, "centre_eV": -3.51, "lower_mark_eV": -5.9, "upper_mark_eV": -2.1}}, "states_at_the_fermi_level_per_eV_per_atom": 0.17, "mean_states_per_eV_per_atom_in_ranges_from_the_fermi_level": {"−1.5 to 0 eV": 0.098, "−0.3 to 0 eV": 0.12, "0 to 0.3 eV": 0.26, "0 to 1.5 eV": 0.32}, "shares_at_the_fermi_level_percent": {"Se 4p": 35, "Sb 5p": 31, "Sn 5s": 12, "Sr 4d": 6, "Sn 5p": 5, "the rest": 11}, "states_at_the_fermi_level_per_eV_per_atom_of_its_element": {"Sr 4d": 0.046, "Sn 5s": 0.18, "Sn 5p": 0.085, "Sb 5s": 0.007, "Sb 5p": 0.49, "Se 4p": 0.11}}, "structure": {"cell": {"a": 4.507, "b": 18.331, "c": 12.333}, "sites": [["Sr", "4a", 0, 0.1129, 0], ["Sr", "4a", 0, 0.126, 0.3761], ["Sn", "4a", 0, 0.4399, 0.232], ["Sb", "4a", 0, 0.2193, 0.6588], ["Se", "4a", 0, 0.0421, 0.6302], ["Se", "4a", 0, 0.2824, 0.0167], ["Se", "4a", 0, 0.3108, 0.3273], ["Se", "4a", 0, 0.3606, 0.6846], ["Se", "4a", 0, 0.4958, 0.9166]], "relaxed_in": "r²SCAN+rVV10", "starting_structure": "a calculated one from the Alexandria database"}, "ground_state": {"method": "r²SCAN+rVV10", "program": "our DFT code", "energy_above_hull_meV_per_atom": 69, "magnetic_order": "none"}, "notes_on_the_results": {"notes": ["Part of Sn 5p lies far down, among the s bands, which pull its lower mark down to −14.1 eV, and can pull its centre too, which comes out at −6.17 eV, so neither is given as a value.", "Part of Sb 5p lies far down, among the s bands, which pull its lower mark down to −11.1 eV, and can pull its centre too, which comes out at −4.97 eV, so neither is given as a value.", "Within 1.5 eV of the Fermi level the density of states, per eV and atom and averaged over about 0.1 eV, is highest (0.74) at +1.35 eV. Within 1.5 eV of the Fermi level it is lowest (0.036) at −1.15 eV."]}, "run_times": {"this_property": ["Our DFT code, r²SCAN+rVV10 single point with density of states, 2 runs (18 atoms, 192 k-points, 1,350-point k-mesh for the density of states): 7.7 to 10 min each on 16 vCPUs (Intel Xeon).", "Of these, the runs added for the analysis of the shells (methods run: r²SCAN+rVV10) used 2.7 vCPU-hours.", "Of these, the runs added for the analysis of the Fermi level (methods run: r²SCAN+rVV10) used 2.0 vCPU-hours.", "A calculation may also rest on runs that weren't added for it."]}}